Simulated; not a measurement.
{"series": "Core levels after adsorption of Ru(EtCp)(dmpd) on Ru(0001)", "what_changes": "how the surface is ended", "about": "These values are gathered from the members' own records, and the series may have further members that aren't given here. A pair of members is compared in the methods that have both. The methods disagree on it if two put it in opposite orders, each by more than any stated margin, and it's otherwise too close to tell if one is within that margin. Signs are counted likewise. A percentage is null where the mean size is within the margin. Agreement between methods doesn't show that they're right.", "quantities": [{"quantity": "Ru 3d5/2 binding energy from the Fermi level, in eV", "methods_and_checks": ["Plane-wave PAW DFT in VASP 6.6.1, as the difference of total energies with and without a core hole, corrected on a surface for the hole's periodic images. Each functional takes the same structure, which r²SCAN+rVV10 in our DFT code relaxed, mostly from a learned potential's proposal. Each element's binding energies are tied to one measured line, so the functionals' agreement on their size shows little, and it's their changes between members that test them. The runs have a frozen core, and on our test molecules r²SCAN's 2p shifts of Al, Si, P and S were on average 6 to 7% larger than all-electron PySCF's, by up to 0.6 eV, and some metals' were off by as large a share or more. A small shift whose initial- and final-state parts nearly cancel can be off by a larger one. A member with unlike atoms of an element gives the sort that its note names. Unless the quantity names an element, that atom can be of another element from one member to the next, as the one that binds comes first. Outside metals each face has its own zero, its vacuum level, so a change of binding energy between faces includes that of their potentials, and spectra wouldn't show it as it stands. Members can differ in their site and coverage, and their own records have the known errors."], "members": [{"member": "bare Ru(0001)", "note": "3d5/2 of Ru in Ru(EtCp)(dmpd), bonded to 6 C, and to 3 Ru of the surface; its own record has a doubt; its sort is unchecked against measurements", "r²SCAN": 279.77, "RPBE": 279.77, "PBEsol": 279.74}, {"member": "Ru(0001), with a quarter layer of O in hcp hollows (2×2)", "note": "3d5/2 of Ru in Ru(EtCp)(dmpd), bonded to 10 C; its sort is unchecked against measurements", "r²SCAN": 280.63, "RPBE": 280.56, "PBEsol": 280.47}], "agreement": {"margin": 0.1, "all methods": {"on_each_member's_sign": {"agree": 2, "disagree": 0}, "on_each_pair's_order": {"agree": 1, "disagree": 0}}, "RPBE against r²SCAN": {"on_each_member's_sign": {"agree": 2, "disagree": 0}, "on_each_pair's_order": {"agree": 1, "disagree": 0}, "mean_difference": -0.035, "mean_absolute_difference_as_percent_of_the_mean_size": 0.0, "mean_absolute_difference_in_changes_between_members_as_percent_of_their_mean_size": 8.1}, "PBEsol against r²SCAN": {"on_each_member's_sign": {"agree": 2, "disagree": 0}, "on_each_pair's_order": {"agree": 1, "disagree": 0}, "mean_difference": -0.095, "mean_absolute_difference_as_percent_of_the_mean_size": 0.0, "mean_absolute_difference_in_changes_between_members_as_percent_of_their_mean_size": 15.1}}}, {"quantity": "shift from free Ru(EtCp)(dmpd)'s Ru bonded to 10 C, in eV", "methods_and_checks": ["Plane-wave PAW DFT in VASP 6.6.1, as the difference of total energies with and without a core hole, corrected on a surface for the hole's periodic images. Each functional takes the same structure, which r²SCAN+rVV10 in our DFT code relaxed, mostly from a learned potential's proposal. Each element's binding energies are tied to one measured line, so the functionals' agreement on their size shows little, and it's their changes between members that test them. The runs have a frozen core, and on our test molecules r²SCAN's 2p shifts of Al, Si, P and S were on average 6 to 7% larger than all-electron PySCF's, by up to 0.6 eV, and some metals' were off by as large a share or more. A small shift whose initial- and final-state parts nearly cancel can be off by a larger one. A member with unlike atoms of an element gives the sort that its note names. Unless the quantity names an element, that atom can be of another element from one member to the next, as the one that binds comes first. Outside metals each face has its own zero, its vacuum level, so a change of binding energy between faces includes that of their potentials, and spectra wouldn't show it as it stands. Members can differ in their site and coverage, and their own records have the known errors."], "members": [{"member": "bare Ru(0001)", "note": "3d5/2 of Ru in Ru(EtCp)(dmpd), bonded to 6 C, and to 3 Ru of the surface; counted from free Ru(EtCp)(dmpd)'s Ru bonded to 10 C; its own record has a doubt; its sort is unchecked against measurements", "r²SCAN": -0.79, "RPBE": -0.86, "PBEsol": -0.62}, {"member": "Ru(0001), with a quarter layer of O in hcp hollows (2×2)", "note": "3d5/2 of Ru in Ru(EtCp)(dmpd), bonded to 10 C; counted from free Ru(EtCp)(dmpd)'s Ru bonded to 10 C; its sort is unchecked against measurements", "r²SCAN": 0.23, "RPBE": 0.08, "PBEsol": 0.24}], "agreement": {"margin": 0.1, "all methods": {"on_each_member's_sign": {"agree": 1, "disagree": 0, "too_close_to_tell": 1}, "on_each_pair's_order": {"agree": 1, "disagree": 0}}, "RPBE against r²SCAN": {"on_each_member's_sign": {"agree": 1, "disagree": 0, "too_close_to_tell": 1}, "on_each_pair's_order": {"agree": 1, "disagree": 0}, "mean_difference": -0.11, "mean_absolute_difference_as_percent_of_the_mean_size": 21.6, "mean_absolute_difference_in_changes_between_members_as_percent_of_their_mean_size": 7.8}, "PBEsol against r²SCAN": {"on_each_member's_sign": {"agree": 2, "disagree": 0}, "on_each_pair's_order": {"agree": 1, "disagree": 0}, "mean_difference": 0.09, "mean_absolute_difference_as_percent_of_the_mean_size": 17.6, "mean_absolute_difference_in_changes_between_members_as_percent_of_their_mean_size": 15.7}}}, {"quantity": "C 1s binding energy from the Fermi level, in eV", "methods_and_checks": ["Plane-wave PAW DFT in VASP 6.6.1, as the difference of total energies with and without a core hole, corrected on a surface for the hole's periodic images. Each functional takes the same structure, which r²SCAN+rVV10 in our DFT code relaxed, mostly from a learned potential's proposal. Each element's binding energies are tied to one measured line, so the functionals' agreement on their size shows little, and it's their changes between members that test them. The runs have a frozen core, and on our test molecules r²SCAN's 2p shifts of Al, Si, P and S were on average 6 to 7% larger than all-electron PySCF's, by up to 0.6 eV, and some metals' were off by as large a share or more. A small shift whose initial- and final-state parts nearly cancel can be off by a larger one. A member with unlike atoms of an element gives the sort that its note names. Unless the quantity names an element, that atom can be of another element from one member to the next, as the one that binds comes first. Outside metals each face has its own zero, its vacuum level, so a change of binding energy between faces includes that of their potentials, and spectra wouldn't show it as it stands. Members can differ in their site and coverage, and their own records have the known errors."], "members": [{"member": "bare Ru(0001)", "note": "1s of C in Ru(EtCp)(dmpd), bonded to 2 H and C, and to 3 Ru of the surface; its own record has a doubt; its sort is unchecked against measurements", "r²SCAN": 284.77, "RPBE": 284.82, "PBEsol": 284.92}, {"member": "Ru(0001), with a quarter layer of O in hcp hollows (2×2)", "note": "1s of C in Ru(EtCp)(dmpd), bonded to 2 H, C and Ru, and to Ru of the surface; its sort is unchecked against measurements", "r²SCAN": 284.04, "RPBE": 284.1, "PBEsol": 284.14}], "agreement": {"margin": 0.1, "all methods": {"on_each_member's_sign": {"agree": 2, "disagree": 0}, "on_each_pair's_order": {"agree": 1, "disagree": 0}}, "RPBE against r²SCAN": {"on_each_member's_sign": {"agree": 2, "disagree": 0}, "on_each_pair's_order": {"agree": 1, "disagree": 0}, "mean_difference": 0.055, "mean_absolute_difference_as_percent_of_the_mean_size": 0.0, "mean_absolute_difference_in_changes_between_members_as_percent_of_their_mean_size": 1.4}, "PBEsol against r²SCAN": {"on_each_member's_sign": {"agree": 2, "disagree": 0}, "on_each_pair's_order": {"agree": 1, "disagree": 0}, "mean_difference": 0.125, "mean_absolute_difference_as_percent_of_the_mean_size": 0.0, "mean_absolute_difference_in_changes_between_members_as_percent_of_their_mean_size": 6.8}}}, {"quantity": "shift from free Ru(EtCp)(dmpd)'s C bonded to 2 H, C and Ru, in eV", "methods_and_checks": ["Plane-wave PAW DFT in VASP 6.6.1, as the difference of total energies with and without a core hole, corrected on a surface for the hole's periodic images. Each functional takes the same structure, which r²SCAN+rVV10 in our DFT code relaxed, mostly from a learned potential's proposal. Each element's binding energies are tied to one measured line, so the functionals' agreement on their size shows little, and it's their changes between members that test them. The runs have a frozen core, and on our test molecules r²SCAN's 2p shifts of Al, Si, P and S were on average 6 to 7% larger than all-electron PySCF's, by up to 0.6 eV, and some metals' were off by as large a share or more. A small shift whose initial- and final-state parts nearly cancel can be off by a larger one. A member with unlike atoms of an element gives the sort that its note names. Unless the quantity names an element, that atom can be of another element from one member to the next, as the one that binds comes first. Outside metals each face has its own zero, its vacuum level, so a change of binding energy between faces includes that of their potentials, and spectra wouldn't show it as it stands. Members can differ in their site and coverage, and their own records have the known errors."], "members": [{"member": "bare Ru(0001)", "note": "1s of C in Ru(EtCp)(dmpd), bonded to 2 H and C, and to 3 Ru of the surface; counted from free Ru(EtCp)(dmpd)'s C bonded to 2 H, C and Ru; its own record has a doubt; its sort is unchecked against measurements", "r²SCAN": 0.78, "RPBE": 0.68, "PBEsol": 0.91}, {"member": "Ru(0001), with a quarter layer of O in hcp hollows (2×2)", "note": "1s of C in Ru(EtCp)(dmpd), bonded to 2 H, C and Ru, and to Ru of the surface; counted from free Ru(EtCp)(dmpd)'s C bonded to 2 H, C and Ru; its sort is unchecked against measurements", "r²SCAN": 0.22, "RPBE": 0.11, "PBEsol": 0.26}], "agreement": {"margin": 0.1, "all methods": {"on_each_member's_sign": {"agree": 2, "disagree": 0}, "on_each_pair's_order": {"agree": 1, "disagree": 0}}, "RPBE against r²SCAN": {"on_each_member's_sign": {"agree": 2, "disagree": 0}, "on_each_pair's_order": {"agree": 1, "disagree": 0}, "mean_difference": -0.105, "mean_absolute_difference_as_percent_of_the_mean_size": 21.0, "mean_absolute_difference_in_changes_between_members_as_percent_of_their_mean_size": 1.8}, "PBEsol against r²SCAN": {"on_each_member's_sign": {"agree": 2, "disagree": 0}, "on_each_pair's_order": {"agree": 1, "disagree": 0}, "mean_difference": 0.085, "mean_absolute_difference_as_percent_of_the_mean_size": 17.0, "mean_absolute_difference_in_changes_between_members_as_percent_of_their_mean_size": 16.1}}}, {"quantity": "shift from free Ru(EtCp)(dmpd)'s C bonded to H, 2 C and Ru, in eV", "methods_and_checks": ["Plane-wave PAW DFT in VASP 6.6.1, as the difference of total energies with and without a core hole, corrected on a surface for the hole's periodic images. Each functional takes the same structure, which r²SCAN+rVV10 in our DFT code relaxed, mostly from a learned potential's proposal. Each element's binding energies are tied to one measured line, so the functionals' agreement on their size shows little, and it's their changes between members that test them. The runs have a frozen core, and on our test molecules r²SCAN's 2p shifts of Al, Si, P and S were on average 6 to 7% larger than all-electron PySCF's, by up to 0.6 eV, and some metals' were off by as large a share or more. A small shift whose initial- and final-state parts nearly cancel can be off by a larger one. A member with unlike atoms of an element gives the sort that its note names. Unless the quantity names an element, that atom can be of another element from one member to the next, as the one that binds comes first. Outside metals each face has its own zero, its vacuum level, so a change of binding energy between faces includes that of their potentials, and spectra wouldn't show it as it stands. Members can differ in their site and coverage, and their own records have the known errors."], "members": [{"member": "bare Ru(0001)", "note": "1s of C in Ru(EtCp)(dmpd), bonded to H and 2 C, and to 2 Ru of the surface; counted from free Ru(EtCp)(dmpd)'s C bonded to H, 2 C and Ru (the one at 289.94 eV in r²SCAN, 1.43, 1.43 and 2.20 Å from its heavy neighbours); its own record has a doubt; its sort is unchecked against measurements. Of its like atoms that share a line, only the one with the hole gives the shift. They differ in the gas, so a step to another member can include a change of atom.", "r²SCAN": -0.2, "RPBE": -0.29, "PBEsol": -0.05}, {"member": "Ru(0001), with a quarter layer of O in hcp hollows (2×2)", "note": "1s of C in Ru(EtCp)(dmpd), bonded to H, 2 C and Ru; counted from free Ru(EtCp)(dmpd)'s C bonded to H, 2 C and Ru (the one at 289.97 eV in r²SCAN, 1.43, 1.43 and 2.18 Å from its heavy neighbours); its sort is unchecked against measurements. Of its like atoms that share a line, only the one with the hole gives the shift. They differ in the gas, so a step to another member can include a change of atom.", "r²SCAN": 0.33, "RPBE": 0.19, "PBEsol": 0.31}], "agreement": {"margin": 0.1, "all methods": {"on_each_member's_sign": {"agree": 1, "disagree": 0, "too_close_to_tell": 1}, "on_each_pair's_order": {"agree": 1, "disagree": 0}}, "RPBE against r²SCAN": {"on_each_member's_sign": {"agree": 2, "disagree": 0}, "on_each_pair's_order": {"agree": 1, "disagree": 0}, "mean_difference": -0.115, "mean_absolute_difference_as_percent_of_the_mean_size": 43.4, "mean_absolute_difference_in_changes_between_members_as_percent_of_their_mean_size": 9.4}, "PBEsol against r²SCAN": {"on_each_member's_sign": {"agree": 1, "disagree": 0, "too_close_to_tell": 1}, "on_each_pair's_order": {"agree": 1, "disagree": 0}, "mean_difference": 0.065, "mean_absolute_difference_as_percent_of_the_mean_size": 32.1, "mean_absolute_difference_in_changes_between_members_as_percent_of_their_mean_size": 32.1}}}, {"quantity": "shift from free Ru(EtCp)(dmpd)'s C bonded to 3 C and Ru, in eV", "methods_and_checks": ["Plane-wave PAW DFT in VASP 6.6.1, as the difference of total energies with and without a core hole, corrected on a surface for the hole's periodic images. Each functional takes the same structure, which r²SCAN+rVV10 in our DFT code relaxed, mostly from a learned potential's proposal. Each element's binding energies are tied to one measured line, so the functionals' agreement on their size shows little, and it's their changes between members that test them. The runs have a frozen core, and on our test molecules r²SCAN's 2p shifts of Al, Si, P and S were on average 6 to 7% larger than all-electron PySCF's, by up to 0.6 eV, and some metals' were off by as large a share or more. A small shift whose initial- and final-state parts nearly cancel can be off by a larger one. A member with unlike atoms of an element gives the sort that its note names. Unless the quantity names an element, that atom can be of another element from one member to the next, as the one that binds comes first. Outside metals each face has its own zero, its vacuum level, so a change of binding energy between faces includes that of their potentials, and spectra wouldn't show it as it stands. Members can differ in their site and coverage, and their own records have the known errors."], "members": [{"member": "bare Ru(0001)", "note": "1s of C in Ru(EtCp)(dmpd), bonded to 3 C and Ru; counted from free Ru(EtCp)(dmpd)'s C bonded to 3 C and Ru (the mean of 3 such atoms, at 290.18 eV in r²SCAN, which lie from 290.13 to 290.21); its own record has a doubt; its sort is unchecked against measurements", "r²SCAN": -0.34, "RPBE": -0.44, "PBEsol": -0.21}, {"member": "Ru(0001), with a quarter layer of O in hcp hollows (2×2)", "note": "1s of C in Ru(EtCp)(dmpd), bonded to 3 C and Ru; counted from free Ru(EtCp)(dmpd)'s C bonded to 3 C and Ru (the mean of 3 such atoms, at 290.18 eV in r²SCAN, which lie from 290.13 to 290.21); its sort is unchecked against measurements", "r²SCAN": 0.36, "RPBE": 0.21, "PBEsol": 0.34}], "agreement": {"margin": 0.1, "all methods": {"on_each_member's_sign": {"agree": 2, "disagree": 0}, "on_each_pair's_order": {"agree": 1, "disagree": 0}}, "RPBE against r²SCAN": {"on_each_member's_sign": {"agree": 2, "disagree": 0}, "on_each_pair's_order": {"agree": 1, "disagree": 0}, "mean_difference": -0.125, "mean_absolute_difference_as_percent_of_the_mean_size": 35.7, "mean_absolute_difference_in_changes_between_members_as_percent_of_their_mean_size": 7.1}, "PBEsol against r²SCAN": {"on_each_member's_sign": {"agree": 2, "disagree": 0}, "on_each_pair's_order": {"agree": 1, "disagree": 0}, "mean_difference": 0.055, "mean_absolute_difference_as_percent_of_the_mean_size": 21.4, "mean_absolute_difference_in_changes_between_members_as_percent_of_their_mean_size": 21.4}}}, {"quantity": "shift from free Ru(EtCp)(dmpd)'s C bonded to 3 H and C, in eV", "methods_and_checks": ["Plane-wave PAW DFT in VASP 6.6.1, as the difference of total energies with and without a core hole, corrected on a surface for the hole's periodic images. Each functional takes the same structure, which r²SCAN+rVV10 in our DFT code relaxed, mostly from a learned potential's proposal. Each element's binding energies are tied to one measured line, so the functionals' agreement on their size shows little, and it's their changes between members that test them. The runs have a frozen core, and on our test molecules r²SCAN's 2p shifts of Al, Si, P and S were on average 6 to 7% larger than all-electron PySCF's, by up to 0.6 eV, and some metals' were off by as large a share or more. A small shift whose initial- and final-state parts nearly cancel can be off by a larger one. A member with unlike atoms of an element gives the sort that its note names. Unless the quantity names an element, that atom can be of another element from one member to the next, as the one that binds comes first. Outside metals each face has its own zero, its vacuum level, so a change of binding energy between faces includes that of their potentials, and spectra wouldn't show it as it stands. Members can differ in their site and coverage, and their own records have the known errors."], "members": [{"member": "bare Ru(0001)", "note": "1s of C in Ru(EtCp)(dmpd), bonded to 3 H and C; counted from free Ru(EtCp)(dmpd)'s C bonded to 3 H and C (the mean of 3 such atoms, at 290.25 eV in r²SCAN); its own record has a doubt; its sort is unchecked against measurements", "r²SCAN": -0.16, "RPBE": -0.29, "PBEsol": -0.11}, {"member": "Ru(0001), with a quarter layer of O in hcp hollows (2×2)", "note": "1s of C in Ru(EtCp)(dmpd), bonded to 3 H and C; counted from free Ru(EtCp)(dmpd)'s C bonded to 3 H and C (the mean of 3 such atoms, at 290.25 eV in r²SCAN); its own record has a doubt; its sort is unchecked against measurements. With a hole in every cell the work function is under 2 eV, so the species probably draws too many electrons.", "r²SCAN": -0.15, "RPBE": -0.26, "PBEsol": -0.17}], "agreement": {"margin": 0.1, "all methods": {"on_each_member's_sign": {"agree": 2, "disagree": 0}, "on_each_pair's_order": {"agree": 0, "disagree": 0, "too_close_to_tell": 1}}, "RPBE against r²SCAN": {"on_each_member's_sign": {"agree": 2, "disagree": 0}, "on_each_pair's_order": {"agree": 0, "disagree": 0, "too_close_to_tell": 1}, "mean_difference": -0.12, "mean_absolute_difference_as_percent_of_the_mean_size": 77.4, "mean_absolute_difference_in_changes_between_members_as_percent_of_their_mean_size": null}, "PBEsol against r²SCAN": {"on_each_member's_sign": {"agree": 2, "disagree": 0}, "on_each_pair's_order": {"agree": 0, "disagree": 0, "too_close_to_tell": 1}, "mean_difference": 0.015, "mean_absolute_difference_as_percent_of_the_mean_size": 22.6, "mean_absolute_difference_in_changes_between_members_as_percent_of_their_mean_size": null}}}, {"quantity": "shift from free Ru(EtCp)(dmpd)'s C bonded to 2 H and 2 C, in eV", "methods_and_checks": ["Plane-wave PAW DFT in VASP 6.6.1, as the difference of total energies with and without a core hole, corrected on a surface for the hole's periodic images. Each functional takes the same structure, which r²SCAN+rVV10 in our DFT code relaxed, mostly from a learned potential's proposal. Each element's binding energies are tied to one measured line, so the functionals' agreement on their size shows little, and it's their changes between members that test them. The runs have a frozen core, and on our test molecules r²SCAN's 2p shifts of Al, Si, P and S were on average 6 to 7% larger than all-electron PySCF's, by up to 0.6 eV, and some metals' were off by as large a share or more. A small shift whose initial- and final-state parts nearly cancel can be off by a larger one. A member with unlike atoms of an element gives the sort that its note names. Unless the quantity names an element, that atom can be of another element from one member to the next, as the one that binds comes first. Outside metals each face has its own zero, its vacuum level, so a change of binding energy between faces includes that of their potentials, and spectra wouldn't show it as it stands. Members can differ in their site and coverage, and their own records have the known errors."], "members": [{"member": "bare Ru(0001)", "note": "1s of C in Ru(EtCp)(dmpd), bonded to 2 H and 2 C; counted from free Ru(EtCp)(dmpd)'s C bonded to 2 H and 2 C; its own record has a doubt; its sort is unchecked against measurements. With a hole in every cell the work function is under 2 eV, so the species probably draws too many electrons.", "r²SCAN": -0.05, "RPBE": -0.19, "PBEsol": -0.01}, {"member": "Ru(0001), with a quarter layer of O in hcp hollows (2×2)", "note": "1s of C in Ru(EtCp)(dmpd), bonded to 2 H and 2 C; counted from free Ru(EtCp)(dmpd)'s C bonded to 2 H and 2 C; its own record has a doubt; its sort is unchecked against measurements. With a hole in every cell the work function is under 2 eV, so the species probably draws too many electrons.", "r²SCAN": 0.02, "RPBE": -0.08, "PBEsol": -0.01}], "agreement": {"margin": 0.1, "all methods": {"on_each_member's_sign": {"agree": 0, "disagree": 0, "too_close_to_tell": 2}, "on_each_pair's_order": {"agree": 0, "disagree": 0, "too_close_to_tell": 1}}, "RPBE against r²SCAN": {"on_each_member's_sign": {"agree": 0, "disagree": 0, "too_close_to_tell": 2}, "on_each_pair's_order": {"agree": 0, "disagree": 0, "too_close_to_tell": 1}, "mean_difference": -0.12, "mean_absolute_difference_as_percent_of_the_mean_size": null, "mean_absolute_difference_in_changes_between_members_as_percent_of_their_mean_size": null}, "PBEsol against r²SCAN": {"on_each_member's_sign": {"agree": 0, "disagree": 0, "too_close_to_tell": 2}, "on_each_pair's_order": {"agree": 0, "disagree": 0, "too_close_to_tell": 1}, "mean_difference": 0.005, "mean_absolute_difference_as_percent_of_the_mean_size": null, "mean_absolute_difference_in_changes_between_members_as_percent_of_their_mean_size": null}}}, {"quantity": "shift from the substrate's own line, of a surface atom that the species has changed, in eV", "methods_and_checks": ["Plane-wave PAW DFT in VASP 6.6.1, as the difference of total energies with and without a core hole, corrected on a surface for the hole's periodic images. Each functional takes the same structure, which r²SCAN+rVV10 in our DFT code relaxed, mostly from a learned potential's proposal. Each element's binding energies are tied to one measured line, so the functionals' agreement on their size shows little, and it's their changes between members that test them. The runs have a frozen core, and on our test molecules r²SCAN's 2p shifts of Al, Si, P and S were on average 6 to 7% larger than all-electron PySCF's, by up to 0.6 eV, and some metals' were off by as large a share or more. A small shift whose initial- and final-state parts nearly cancel can be off by a larger one. A member with unlike atoms of an element gives the sort that its note names. Unless the quantity names an element, that atom can be of another element from one member to the next, as the one that binds comes first. Outside metals each face has its own zero, its vacuum level, so a change of binding energy between faces includes that of their potentials, and spectra wouldn't show it as it stands. Members can differ in their site and coverage, and their own records have the known errors."], "members": [{"member": "bare Ru(0001)", "note": "3d5/2 of surface Ru bonded to 9 Ru, and to C and Ru of the species; its own record has a doubt; its sort is unchecked against measurements", "r²SCAN": -0.21, "RPBE": -0.19, "PBEsol": -0.18}, {"member": "Ru(0001), with a quarter layer of O in hcp hollows (2×2)", "note": "3d5/2 of surface Ru bonded to 9 Ru, and to C of the species; its sort is unchecked against measurements", "r²SCAN": -0.41, "RPBE": -0.38, "PBEsol": -0.35}], "agreement": {"margin": 0.1, "all methods": {"on_each_member's_sign": {"agree": 2, "disagree": 0}, "on_each_pair's_order": {"agree": 1, "disagree": 0}}, "RPBE against r²SCAN": {"on_each_member's_sign": {"agree": 2, "disagree": 0}, "on_each_pair's_order": {"agree": 1, "disagree": 0}, "mean_difference": 0.025, "mean_absolute_difference_as_percent_of_the_mean_size": 8.1, "mean_absolute_difference_in_changes_between_members_as_percent_of_their_mean_size": 5.0}, "PBEsol against r²SCAN": {"on_each_member's_sign": {"agree": 2, "disagree": 0}, "on_each_pair's_order": {"agree": 1, "disagree": 0}, "mean_difference": 0.045, "mean_absolute_difference_as_percent_of_the_mean_size": 14.5, "mean_absolute_difference_in_changes_between_members_as_percent_of_their_mean_size": 15.0}}}]}